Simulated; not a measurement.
{"formula": "Cs3LiFeO4", "space_group": "Cc", "property": "refractive index and optical absorption", "method": {"name": "r²SCAN+U by independent particles, moved to HSE06's gap, without excitons, local fields, phonons or spin–orbit coupling", "program": "dft", "known_error": "We have no test on magnets, and in our tests on 54 other crystals with direct gaps over 1.2 eV, it missed the refractive index measured below the gap by 3% on average."}, "notes": ["In a magnet one shift for all transitions is crude, and those within an ion's own shell, which colour many such crystals, are missing.", "The onsets share the error of HSE06's gap. In our tests on 44 magnetic insulators of 3d metals, HSE06 missed the measured gap, mostly an edge of absorption, by 0.7 eV on average, and was usually too wide.", "Coordinates of k are in the reciprocal axes of the conventional cell.", "The remaining notes are on the crystal's structure and ground state.", "In our tests on oxides, the gap in r²SCAN with a U missed measured ones by 0.5 eV on average, and was about as often too wide as too narrow.", "r²SCAN+U can choose the wrong magnetic order, or give one to a crystal that really has none."], "caution": "The crystal's structure or ground state is in some doubt; see the notes after the results.", "values": {"refractive_index_at_long_wavelengths": 1.86, "electronic_permittivity": 3.46, "refractive_index_at_589_nm": 1.95, "refractive_index_at_589_nm_by_polarisation": {"along b": 1.87, "at 14° from c": 1.93, "at 31° from a": 2.03}, "birefringence_at_long_wavelengths": 0.107, "birefringence_at_589_nm": 0.162, "abbe_number": null, "onset_of_direct_absorption_at_1_per_μm_eV": 2.69, "onset_above_band_gap_eV": 0.01, "onset_of_direct_absorption_at_10_per_μm_eV": 2.76, "direct_absorption_at_589_nm_per_μm": 0, "efficiency_of_an_ideal_solar_cell_0.5_μm_thick_by_direct_absorption_percent": 8.6}, "structure": {"cell": {"a": 10.673, "b": 10.674, "c": 6.787, "beta": 106.77}, "sites": [["Cs", "4a", 0, 0.0879, 0], ["Cs", "4a", 0.1426, 0.3811, 0.3361], ["Cs", "4a", 0.3383, 0.0706, 0.4234], ["Li", "4a", 0.4769, 0.2589, 0.0805], ["Fe", "4a", 0.2302, 0.2571, 0.8334], ["O", "4a", 0.0904, 0.3591, 0.784], ["O", "4a", 0.1425, 0.1318, 0.6704], ["O", "4a", 0.2995, 0.2631, 0.109], ["O", "4a", 0.3841, 0.2599, 0.7723]], "relaxed_in": "r²SCAN+U (U = 2.5 eV on Fe)", "starting_structure": "a guess, made by putting other elements into another crystal's structure, and relaxing or resizing it with learned potentials"}, "ground_state": {"method": "r²SCAN+U", "program": "dft", "energy_above_hull_meV_per_atom": 10, "magnetic_order": "antiferromagnetic"}, "notes_on_the_results": {"notes": ["Every transition is moved up by 1.22 eV, which makes the least direct gap 2.69 eV, as in HSE06. That is also its band gap, to within 0.02 eV.", "The transition across r²SCAN+U's least direct gap, at the zone-boundary point k = (0.5, 0.5, −0.5), is weak: its Kane energy 2|p|²/m is 0.06 eV, as a mean over polarisations. No transition at that point up to 3.0 eV higher has a mean Kane energy of 1 eV. But absorption is strong just above that gap, so the transition across the least direct gap doesn't describe the edge.", "Some polarisation reaches 1 per μm at 2.69 eV, and at 2.81 eV all of them do, a spread of 0.12 eV. The first polarisation lies at 45° from a and the last at 22° from c, 84° apart.", "Up to 10 eV, the mean ε₂, smoothed by 0.1 eV, has 6 peaks, of which the lowest in energy and the most prominent are 0.91 at 2.8 eV, 3.3 at 5.2 eV, 2.7 at 6.1 eV and 3.2 at 7.7 eV.", "The mean index rises by 0.1330 from 656 to 486 nm, for an Abbe number of 7.1, which doesn't count, since the crystal absorbs at or near those wavelengths.", "Sunlight (AM1.5G) offers 4.2 mA/cm² above the band gap of 2.68 eV, of which a film 500 nm thick on a mirror, with no reflection at its front, absorbs 3.9. With only the radiative loss of a perfect absorber with that gap, a film's efficiency would be 8.6%.", "The remaining notes are on the crystal's structure and ground state.", "The crystal's relaxation moved far from the starting structure."]}, "run_times": {"this_property": ["HSE06 single point with band energies (18 atoms, 3×3×3 k-mesh, bands at 6 k-points, spin-polarised): 1.9 min on 16 vCPUs (Intel Xeon).", "r²SCAN+U single point with independent-particle optics (18 atoms, 120 k-points, 60-point k-mesh for the optics, 151 bands, k·p interpolation between the k-points, spin-polarised): 3.2 min on 16 vCPUs (Intel Xeon).", "r²SCAN+U single point with independent-particle optics (18 atoms, 120 k-points, 1 k-point for the optics, 36 empty bands, spin-polarised): 3.1 min on 16 vCPUs (Intel Xeon).", "Together these used 2.2 vCPU-hours."]}}